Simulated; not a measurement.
{"formula": "CuAs2O6", "space_group": "P4_2/mnm", "property": "band gap", "method": {"name": "HSE06, without phonons or spin–orbit coupling", "program": "dft", "known_error": "In our tests on nine magnetic oxides of copper, HSE06's gap was always wider than the measured one, by 1.4 eV on average."}, "notes": ["The least direct gap is taken within one spin.", "The remaining notes are on the crystal's structure and ground state.", "Without a U, r²SCAN can turn an insulating oxide or halide with moments into a metal.", "r²SCAN can give a metal moments that are too large, or that the real one lacks, and can choose the wrong order."], "caution": "The crystal's structure or ground state is in some doubt; see the notes after the results.", "values": {"band_gap_eV": 1.22, "gap_type": "between opposite spins", "valence_top_at": "R", "conduction_bottom_at": "Γ", "least_direct_gap_eV": 2.34, "least_direct_gap_at": "Γ", "sizes_of_the_largest_moments_within_atomic_spheres_μB": {"Cu": 0.79}}, "structure": {"cell": {"a": 4.514, "c": 8.483}, "sites": [["Cu", "2a", 0, 0, 0], ["As", "4e", 0, 0, 0.3317], ["O", "4f", 0.321, 0.321, 0], ["O", "8j", 0.3016, 0.3016, 0.3233]], "relaxed_in": "r²SCAN", "starting_structure": "a guess, made by putting other elements into another crystal's structure, and relaxing or resizing it with learned potentials"}, "ground_state": {"method": "r²SCAN", "program": "dft", "energy_above_hull_meV_per_atom": 96, "band_gap_eV": 0.0, "magnetic_order": "ferromagnetic"}, "notes_on_the_results": {"notes": ["The valence top is in the minority spin, and the conduction bottom in the other.", "The structure was relaxed as a metal's, since r²SCAN leaves it no gap.", "The remaining notes are on the crystal's structure and ground state.", "The crystal lies 96 meV per atom above another structure of this formula, one from Alexandria in space group C2/m."]}, "run_times": {"this_property": ["HSE06 single point with band energies, 2 runs (18 atoms, 108 k-points, bands at 3 k-points, spin-polarised): 36 to 48 s each on 16 vCPUs (AMD EPYC)."]}}